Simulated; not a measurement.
{"formula": "Mn2FeIrP2", "space_group": "Pmc2_1", "property": "Bader charges", "method": {"name": "r²SCAN, with Bader's analysis of the density", "program": "our DFT code", "known_error": "In our tests on over 100 crystals, our DFT code's and VASP's mean charges of an element differed by 0.01 e in the median, and by about 0.3 e at most, in perchlorates, where our DFT code's match a calculation with all the electrons."}, "notes": ["Sites are numbered by element in the order of the structure's list, and are given only where an element's atoms differ by 0.05 e or more.", "A Bader charge is not an oxidation state: in a salt it's usually smaller, and in an alloy it also counts how the atoms share the space.", "Our own script averages the atoms' charges, and gives any maximum of the density on a bond between two like atoms of a non-metal or metalloid to those atoms.", "Electrons between the atoms, as in an electride, count as an atom's unless the density has a maximum there.", "The values leave out spin–orbit coupling.", "The remaining notes are on the crystal's structure and ground state.", "r²SCAN puts the magnetic metals Cr, Fe and Co too low in energy beside many of their compounds, so one that has been made can seem unstable, most of all where that element is among its competing phases.", "r²SCAN can give a metal moments that are too large, or that the real one lacks, and can choose the wrong order.", "r²SCAN's large moments on Mn made several metals' volumes over 5% too large in our tests."], "structure": {"cell": {"a": 3.706, "b": 6.817, "c": 6.116}, "sites": [["Mn", "2a", 0, 0.0775, 0], ["Mn", "2b", 0.5, 0.4199, 0.0429], ["Fe", "2a", 0, 0.318, 0.3729], ["Ir", "2b", 0.5, 0.1841, 0.6737], ["P", "2a", 0, 0.3869, 0.7397], ["P", "2b", 0.5, 0.1403, 0.2918]], "relaxed_in": "r²SCAN", "starting_structure": "a calculated one, made by putting other elements into a structure from the Materials Project or the Crystallography Open Database and relaxing it with the learned potential PET-OMat"}, "values": {"mean_charges_e": {"Mn": 0.93, "Fe": 0.23, "Ir": -0.76, "P": -0.66}, "charges_of_unlike_sites_e": {"Mn1": 0.96, "Mn2": 0.9}, "mean_basin_volumes_Å3": {"Mn": 10.4, "Fe": 10.5, "Ir": 17.3, "P": 14.3}}, "ground_state": {"method": "r²SCAN", "program": "our DFT code", "energy_above_hull_meV_per_atom": 19, "magnetic_order": "antiferromagnetic"}, "run_times": {"this_property": ["Our DFT code, r²SCAN single point with Bader charges (24 atoms, 294 k-points, spin-polarised): 1.9 min on 16 vCPUs (AMD EPYC)."]}}